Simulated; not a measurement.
{"formula": "MgCd2Te3", "space_group": "Cc", "property": "point defect", "of": {"defect": "Al on Mg's site"}, "method": {"name": "r²SCAN+rVV10 supercell at one k-point, searched from several starting structures in PBEsol, corrected for its size, and set against HSE06's band edges", "program": "VASP 6.6.1, with our DFT code for the band edges and the permittivity, and pydefect 0.10.1 for the correction", "known_error": "Twenty donors' levels were 0.15 eV from measured ones on average, but the seven deeper than 0.1 eV were 0.4 off and the worst 1.4; formation energies were 0.5 eV off for Schottky and Frenkel pairs, nearly all in halides, and a like calculation of neutral oxygen vacancies was 0.8 eV off."}, "notes": ["Charges from +1 to −1 were calculated, in a supercell of 48 atoms whose images lie 12.1 Å apart. There, at one mean-value k-point, away from Γ, VASP relaxed eleven defect structures with PBEsol, and then, with r²SCAN+rVV10, the best at each charge that the defect held. A relaxation stops, often at its first step in the second functional, once it is predicted to gain under 4 meV more in the first or 8 meV in the second, and that gain is counted. One that runs out of steps may have up to 50 meV left. The size correction (after Kumagai and Oba) uses a static permittivity of 9.1 to 9.2 by axis.", "Only the nearest neighbours are listed, so longer bonds may be left out.", "The remaining notes are on the crystal's structure and ground state.", "The gap in r²SCAN+rVV10 is typically 20 to 30% too narrow, by our tests.", "With spin–orbit coupling a gap in r²SCAN+rVV10 is usually too narrow, so it needn't be nearer the real one than the gap without."], "structure": {"cell": {"a": 7.946, "b": 13.766, "c": 7.953, "beta": 109.47}, "sites": [["Mg", "4a", 0, 0.0829, 0], ["Cd", "4a", 0.0007, 0.2493, 0.5018], ["Cd", "4a", 0.0013, 0.4166, 0.0012], ["Te", "4a", 0.3715, 0.0836, 0.1244], ["Te", "4a", 0.3776, 0.2522, 0.6251], ["Te", "4a", 0.3784, 0.4189, 0.1291]], "relaxed_in": "r²SCAN+rVV10", "starting_structure": "a calculated one from the Alexandria database"}, "values": {"host_band_gap_eV": 2.15, "stable_charges": [1, 0], "transition_levels": [{"charges": "+1/0", "above_valence_band_eV": 2.12, "below_conduction_band_eV": 0.02, "kind": "shallow donor"}], "formation_energy_with_fermi_level_at_valence_band_top_eV": {"+1": -1.14, "0": 0.99, "-1": 3.62}, "formation_energy_with_fermi_level_in_mid_gap_eV": -0.06, "growth_for_these_energies": {"favours_the_defect": "most", "chemical_potentials_from_elements_at_0_K_eV": {"Al": 0.0, "Mg": -1.11}, "in_equilibrium_with": ["elemental Al", "solid CdTe from the Materials Project", "solid MgTe from the Materials Project", "solid CdAl₂Te₄ from the Materials Project"]}}, "ground_state": {"method": "r²SCAN+rVV10", "program": "our DFT code", "energy_above_hull_meV_per_atom": 2, "magnetic_order": "none"}, "notes_on_the_results": {"notes": ["Aligned by the mean electrostatic potential, HSE06's valence-band top lies 0.24 eV below r²SCAN+rVV10's, and its conduction-band bottom 0.13 eV above r²SCAN+rVV10's, whose gap is 1.78 eV with the supercell's settings. These values leave out spin–orbit coupling, which narrows the ground state's gap by 0.26 eV. Unless it is said below, a deep level stays put while those edges move, so its depth changes by that edge's shift.", "The level (+1/0) is shallow: no deeper state of its electron was found by a search that began in PBEsol, and a hydrogen-like model with a calculated band mass of 0.15 free-electron masses binds it by roughly 0.024 eV. No negative state was found to be stable in the gap (though the crossing (+1/−1) lies only 0.23 eV inside the conduction band).", "At a charge of +1, it has 4 Te at 2.65 Å, where Mg had 4 Te at 2.78 Å.", "At a charge of −1 it or the atoms near it can rearrange, but the best such structure that was found misses being stable by 0.48 eV where it comes nearest: it has 3 Te at 2.83 Å and 3 Cd at 3.13 to 3.27 Å, where Mg had 4 Te at 2.78 Å (of which 1 Te is now 4.28 Å away), and lies 1.9 Å off the site.", "These energies put the crystal 2 meV per atom above its competing phases of other formulas, which is within the functional's error, so it is taken as level with them, which narrows the chemical potentials' range or fixes them.", "With the Fermi level less than 1.14 eV above the valence-band top its energy is below zero, so it would form until it had pushed the Fermi level back."]}, "run_times": {"this_property": ["Our DFT code, r²SCAN single point, 2 runs (12 atoms): 16 s (3×3×3 k-mesh) and 43 s (96 k-points) on 4 vCPUs (Intel Xeon 6975P-C).", "Our DFT code, r²SCAN single point with band energies, 3 runs (12 atoms): from 18 s (3×3×3 k-mesh, bands at 5 k-points) to 40 s (3×3×3 k-mesh, bands at 80 k-points) on 4 vCPUs, summing to 88 s.", "Our DFT code, HSE06 single point (12 atoms, 3×3×3 k-mesh): 2.4 min on 16 vCPUs (AMD EPYC).", "Our DFT code, r²SCAN DFPT Γ-point phonons, permittivity and Born charges with their ground state (12 atoms, 36 k-points, 180-point k-mesh for the density and further k-points of its own for the field's response): 11 s on one H100 GPU.", "pydefect, finite-size charge corrections, 13 runs: 2 to 3 s each on 4 vCPUs (AMD EPYC), summing to 30 s.", "Its runs, timed or not, include those on the perfect crystal, and any on an element, but not those behind its hull of competing phases."]}}